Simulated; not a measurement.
{"formula": "MgB2C2", "space_group": "Cmce", "property": "pair of antisites", "of": {"defect": "B and Mg on each other's sites", "ends_as": "another defect, in which an exchanged atom lies far from the site that it was given", "charge": 0}, "method": {"name": "r²SCAN supercell, relaxed in a fixed cell", "program": "dft", "known_error": "It wasn't checked against measurement; in our tests larger cells changed it by up to 0.52 eV, and may change it by more where the two atoms aren't neighbours or leave their sites."}, "notes": ["Two nearby atoms of unlike elements, from among B and Mg, were exchanged in a supercell of 120 atoms that repeats every 10.3 Å, and all atoms were relaxed in the fixed cell.", "Only the neutral defect was calculated, though in a crystal with a gap a charged one may cost less.", "An element's sites are numbered in the order in which the structure lists them.", "The remaining notes are on the crystal's structure and ground state.", "The gap in r²SCAN is typically 20 to 30% too narrow, by our tests."], "caution": "Some of these results are doubtful; see the notes after them.", "values": {"energy_to_exchange_two_nearby_atoms_eV": 5.36}, "structure": {"cell": {"a": 10.881, "b": 9.429, "c": 7.413}, "sites": [["Mg", "8d", 0.1523, 0, 0], ["Mg", "8f", 0, 0.221, 0.4893], ["B", "8e", 0.25, 0.0941, 0.25], ["B", "8f", 0, 0.0883, 0.2242], ["B", "16g", 0.1278, 0.1592, 0.7448], ["C", "8e", 0.25, 0.4267, 0.25], ["C", "8f", 0, 0.0795, 0.7696], ["C", "16g", 0.1245, 0.1746, 0.2238]], "relaxed_in": "r²SCAN", "starting_structure": "a calculated one from the Materials Project"}, "ground_state": {"method": "r²SCAN", "program": "dft", "energy_above_hull_meV_per_atom": 0, "magnetic_order": "none"}, "notes_on_the_results": {"notes": ["The cheapest pair is B1–Mg1 (2.31 Å), whose exchange takes 5.36 eV.", "The exchanged Mg ends 1.4 Å and the exchanged B ends 1.3 Å from the site that it was given, so the energy is that of what the swap turns into, and not of a plain pair of antisites. The distances that shorten by 0.4 Å or more, to under 3.6 Å, are 1 B–C from 2.25 to 1.42 Å, 1 B–C from 2.36 to 1.53 Å, 1 C–Mg from 3.58 to 2.18 Å, 1 C–Mg from 3.71 to 2.29 Å, 1 Mg–Mg from 3.76 to 3.14 Å, 1 Mg–Mg from 4.32 to 3.26 Å and 30 more, which may include new bonds. In all, 1 B, 2 Mg and 1 C move by 0.7 to 1.4 Å.", "The crystal's gap in r²SCAN is 1.30 eV, and the swap leaves 2.0 electrons in it, about 0.7 eV above the valence band.", "A learned potential (PET-OMat) gave DFT its first guess, and found no other low minimum by pushing the atoms around this pair, leaving aside any in which it goes back. Further pairs were relaxed only with that potential, which puts B3–Mg1 (2.43 Å), B2–Mg2 (2.33 Å), B2–Mg1 (2.49 Å) and 5 more higher, though it can misrank them."]}, "run_times": {"this_property": ["The learned potential PET-OMat, relaxations of a supercell with an antisite pair (120 atoms, 9 defect positions): 4.0 min on 16 vCPUs (AMD EPYC).", "r²SCAN relaxation in a fixed cell, 2 runs (120 atoms, 9 k-points): 39 s (6 steps) and 39 s (5 steps) on 16 vCPUs (AMD EPYC).", "r²SCAN single point, 3 runs (120 atoms): from 44 s to 51 s (both of those: 9 k-points, spin-polarised) on 16 vCPUs (AMD EPYC), summing to 2.4 min.", "r²SCAN single point, 2 runs (40 atoms): 15 s (27 k-points) and 19 s (54 k-points) on 4 vCPUs (AMD EPYC).", "Together these used 2.1 vCPU-hours.", "Its runs, timed or not, include those on the perfect crystal."]}}